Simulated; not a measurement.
{"formula": "TlF", "space_group": "P4/nmm", "property": "large polarons", "method": {"name": "r²SCAN+rVV10, by Fröhlich's model and Feynman's solution of it, from the band masses, the Born charges and the vibrations at Γ, with the response to a field in r²SCAN", "program": "dft", "known_error": "In our tests on six simple semiconductors and halides, the electrons' coupling lay within 20% of the value that follows from measurements in five (listed by Devreese, arXiv:cond-mat/0004497) and was half of it in CuCl (whose measured phonon we took from memory), and holes, edges of d or f bands and compounds of Pb, Bi or Po weren't tested."}, "notes": ["Spin–orbit coupling is left out. Where an edge is made of the levels of Tl, other than s levels, it can change that carrier's mass severalfold, and the other values change with the mass.", "Masses are in electron masses, at the polar phonons' energy from each band edge, and α is the Fröhlich coupling. The model leaves out short-range forces, which can trap a carrier whatever its α.", "Here k is in the reciprocal vectors of the cell that is given.", "The remaining notes are on the crystal's structure and ground state.", "Without spin–orbit coupling, the gap in r²SCAN+rVV10 of a halide of Tl or Pb is typically about 10% too narrow.", "With spin–orbit coupling a gap in r²SCAN+rVV10 is usually too narrow, so it needn't be nearer the real one than the gap without."], "caution": "Some of these results are doubtful; see the notes after them.", "structure": {"origin_choice": 2, "cell": {"a": 3.643, "c": 6.131}, "sites": [["Tl", "2c", 0.25, 0.25, 0.2395], ["F", "2c", 0.25, 0.25, 0.6343]], "relaxed_in": "r²SCAN+rVV10", "starting_structure": "a calculated one from the Materials Project"}, "values": {"electron_frohlich_coupling": 2.39, "electron_polaron_binding_meV": 76, "electron_polaron_mass_m_e": 0.61, "hole_frohlich_coupling": 5.86, "hole_polaron_binding_meV": null, "hole_polaron_mass_m_e": null, "mean_longitudinal_polar_phonon_meV": 31}, "ground_state": {"method": "r²SCAN+rVV10", "program": "dft", "energy_above_hull_meV_per_atom": 0, "magnetic_order": "none"}, "notes_on_the_results": {"notes": ["ε∞ is 4.47 and ε₀ is 26.1, and 1/ε∞ − 1/ε₀, as a mean over directions, is 0.181. The longitudinal polar modes that screen most lie between 20 and 41 meV.", "Electrons, at a point near k = (0.43, 0.02, 0.5): the conductivity mass is 0.35, and α uses ⟨√m⟩² = 0.39. Summed over the polar modes, α is 2.39, and with a mean phonon of 31 meV the length √(ħ/2mω) is 18.0 Å. The polaron is bound by 75.6 meV, and its mass is 0.61. With the band's anisotropy, the coupling is taken to add to the polaron's mass as α = 2.68 would in a round band. By direction and band, the masses run from about 0.20 to 0.67 or more, so one mass stands for them only roughly.", "Holes, at a point near k = (0.23, 0.23, 0): the conductivity mass is 2.0, and α uses ⟨√m⟩² = 2.3. Summed over the polar modes, α is 5.86, and with a mean phonon of 30 meV the length √(ħ/2mω) is 7.4 Å. The polaron is bound by 199 meV, and its mass is 24. With the band's anisotropy, the coupling is taken to add to the polaron's mass as α = 6.75 would in a round band. By direction and band, the masses run from about 1.4 to 6.9 or more, so one mass stands for them only roughly. The polaron's binding and mass count as no value, since so strongly coupled a carrier may well trap itself and hop, which a large polaron's model doesn't describe."]}, "run_times": {"this_property": ["r²SCAN+rVV10 finite-difference Γ-point phonons with their ground state (4 atoms, 128 k-points): 17 s on 4 vCPUs (Intel Xeon).", "r²SCAN DFPT permittivity and Born charges with their ground state (4 atoms, 128 k-points, further k-points of its own for the field's response): 18 s on 4 vCPUs (Intel Xeon).", "r²SCAN+rVV10 single point with band energies, 3 runs (4 atoms, 128 k-points): from 5 s (bands at 1 k-point) to 7 s (bands at 197 k-points) on 4 vCPUs (Intel Xeon), summing to 18 s.", "Together these used 3.5 vCPU-minutes."]}}